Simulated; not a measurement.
{"molecule": "Ru(C4H6)(CO)", "what": "How (butadiene)(carbonyl)ruthenium ionises, takes up an electron and breaks into ions, in the gas", "formula": "C5H6ORu", "ligands": {"C4H6": "butadiene", "CO": "carbonyl"}, "about": "Each species is calculated as one molecule in vacuum, in its lowest form found. Molecules are chosen to fill series, and some have never been made.", "series": ["The ions of M(C4H6)(CO), in the gas", "The ions of Ru(CO)L (L neutral), in the gas", "The ions of Ru(C4H6)L (L neutral), in the gas", "The ions of Ru(C4H6)(CO)ₙ, in the gas", "Ions by the loss of C4H6 from M(C4H6)(CO), in the gas", "Ions by the loss of L from Ru(CO)L (L neutral), in the gas", "Ions by the loss of C4H6 from Ru(C4H6)L (L neutral), in the gas", "Ions by the loss of C4H6 from Ru(C4H6)(CO)ₙ, in the gas", "Ions by the loss of CO from M(C4H6)(CO), in the gas", "Ions by the loss of CO from Ru(CO)L (L neutral), in the gas", "Ions by the loss of L from Ru(C4H6)L (L neutral), in the gas", "Ions by the loss of CO from Ru(C4H6)(CO)ₙ, in the gas"], "method": {"program": "PySCF 2.15.1, with density fitting. Our own code converges most of its orbitals, by direct minimisation, moves the atoms, and does some of its sums in a faster order.", "structures": "Relaxed in ωB97X-D3(BJ) and def2-TZVP (def2-SVP on C and H past 12 atoms), with core potentials beyond Kr, and with diffuse s and p functions for an anion. Differences of its forces gave the harmonic vibrations. Hirshfeld's charges and spins rest on spherical, spin-restricted Hartree–Fock atoms in their ground configurations, with fractional fillings.", "search": "A neutral's shapes, conformers and spins were searched with the learned potential OrbMol-v2, and then with DFT. Each ion was relaxed in its likely spins, first in def2-SVP, from the neutral's structure, from forms that the potential proposed and, with up to 8 atoms, from stretched and bent ones. It's the lowest form that any start reached, even if its bonds changed. Other isomers weren't searched for, and may lie lower.", "energies": "Differences of single points on those structures, with all electrons and scalar relativity (X2C), in x2c-TZVPPall with diffuse s, p and d functions (on H, x2c-TZVPall with a diffuse s). Each electronic state is the lowest found in ωB97X-D3(BJ), and the other methods start from it. Open shells are unrestricted, and so is a singlet where that was found to lower it. The main method is ωB97M-V, whose VV10 term is added after convergence, and B2GP-PLYP is a double hybrid. Each species has the spin that is lowest in ωB97M-V, unless all three other functionals put another lower. PBE0, and r²SCAN more so, tend to spread a hole or an extra electron too widely, which makes such ions too stable. An anion counts only if it holds its electron, in ωB97M-V and at its own structure, since the energy of one that doesn't depends on the basis.", "CCSD(T)": "On BHandHLYP's determinant of the same state, in x2c-QZVPPall with diffuse s to f functions (on H, x2c-TZVPPall with diffuse s and p). The empty orbitals are cut to the natural ones with fillings over about 10⁻⁴, and MP2 adds the rest. The valence is correlated, with the outer core of groups 1 to 12 and the filled d shell of groups 13 and 14. It isn't extrapolated to a complete basis.", "shared_terms": "Every method's value includes the same spin–orbit shift, from two-component X2C with Boettger's screening, in a split-valence basis, with 30% exact and 70% non-collinear Slater exchange, whose spin part is scaled where a transition metal's spin would otherwise change. In tests that scaling itself lowered a state by up to 0.14 eV (2% of an ionisation energy), and which states had it isn't recorded. The shift can also miss much of a degenerate level's lowering, which matters most in small radicals of heavy metals. Adiabatic values and thresholds are for 0 K, with the same unscaled zero-point energies. Vertical ones have none. An affinity is positive where the anion lies below the neutral.", "neutrals_whose_search_was_refined_in_PBE0-D3(BJ)_in_dft": ["1,3-C4H6", "Ru(C4H6)", "CO"]}, "checks_against_measurements": ["On 24 measured vertical ionisation energies of transition metals' compounds (d⁰ and d¹⁰ halides and oxides, metallocenes and two carbonyls), ωB97M-V is off by a mean of 0.22 eV (2.3%), which passes the limit of 5% that was set beforehand, as do its trends. It had no case like this one, so this counts as unchecked.", "On 23 measured adiabatic ionisation energies of transition metals' compounds (small oxides, carbonyls, Cp compounds and three monofluorides), ωB97M-V is off by a mean of 0.22 eV (2.9%), which passes the limit of 5% that was set beforehand, as do its trends. It had no case like this one, so this counts as unchecked.", "On 36 measured adiabatic electron affinities of transition metals' compounds (mostly oxides and carbonyls, with only two halides), ωB97M-V is off by a mean of 0.20 eV (9.8%), which passes the limit of 12% that was set beforehand, as do its trends. It had no case like this one, so this counts as unchecked.", "On 14 measured vertical detachment energies (two thirds of them of metal halides' closed-shell anions), ωB97M-V is off by a mean of 0.13 eV (2.7%), but that is too few to judge. It gave no value for 1 more. Its mean signed error is -2.0%, and its largest is 0.22 eV. Its differences between related molecules are 17% off, and 5 of the 5 that are clearly not zero have the right sign. The other methods' mean errors are PBE0-D3(BJ) 11.1% on 14, r²SCAN-D4 15.0% on 14, B2GP-PLYP-D3(BJ) 5.4% on 14, CCSD(T) 1.2% on 14.", "On 16 measured thresholds of dissociative ionisation (of halomethanes, three hydrides and three carbonyls), ωB97M-V is off by a mean of 0.25 eV (2.1%), which passes the limit of 3% that was set beforehand, as do its trends. It had no case like this one, so this counts as unchecked.", "Vertical affinities and the other thresholds have no check of their own."], "check_of_the_search": "120 of these molecules, of up to 25 atoms, were drawn at random and calculated again from other starts, with twice the search. Of 63 main-group ones, 59 kept their ionisation energies and adiabatic affinity within 0.05 eV (about 0.5% of an ionisation energy), and in 1 a value changed by over 0.2 eV or only one search found the ion. Of 57 with a transition metal, 54 kept their ionisation energies and adiabatic affinity within 0.05 eV (about 0.5% of an ionisation energy), and in none a value changed by over 0.2 eV or only one search found the ion.", "check_in_a_second_code": "Psi4 1.11 repeated ωB97M-V's single points for 56 small molecules drawn at random, from its own first guess and with no search for the electronic state. Of 99 adiabatic ionisation energies and affinities, 88 agree within 0.02 eV (about 0.2% of an ionisation energy, or 1% of an affinity), and 9 differ by over 0.1 eV. In 8 of those Psi4's total energies are the higher, as they would be if it stopped in a higher state. The median difference is 0.3 meV. ", "doubts": ["Some of these results are doubtful; see the notes after them."], "ionisation": {"vertical_ionisation_energy": {"eV": {"ωB97M-V": 7.58, "PBE0-D3(BJ)": 7.58, "r²SCAN-D4": 7.59, "B2GP-PLYP-D3(BJ)": 7.73, "CCSD(T)": 7.68}, "agreement": "They agree on its sign, and span 0.15 eV (2% of ωB97M-V's).", "of_which_eV": {"spin–orbit": -0.01}}, "adiabatic_ionisation_energy": {"eV": {"ωB97M-V": 6.91, "PBE0-D3(BJ)": 7.02, "r²SCAN-D4": 7.11, "B2GP-PLYP-D3(BJ)": 7.22, "CCSD(T)": 7.14}, "agreement": "They agree on its sign, and span 0.31 eV (4% of ωB97M-V's).", "of_which_eV": {"zero-point": 0.01, "spin–orbit": 0.0}}, "the_ion's_relaxation_from_the_neutral's_structure_in_ωB97M-V_eV": -0.69, "the_orbital_that_is_emptied_in_ωB97M-V": {"percent_on": {"Ru 4d": 92}, "rms_radius_Å": 1.2, "without_that_electron_it_is_a": "doublet"}}, "attachment": {"vertical_electron_affinity": {"eV": {"ωB97M-V": 0.51, "PBE0-D3(BJ)": 0.61, "r²SCAN-D4": 0.64, "B2GP-PLYP-D3(BJ)": 0.65, "CCSD(T)": 0.61}, "agreement": "They agree on its sign, and span 0.14 eV (27% of ωB97M-V's).", "of_which_eV": {"spin–orbit": 0.0}}, "adiabatic_electron_affinity": {"eV": {"ωB97M-V": 0.84, "PBE0-D3(BJ)": 0.93, "r²SCAN-D4": 1.01, "B2GP-PLYP-D3(BJ)": 0.97, "CCSD(T)": 0.95}, "agreement": "They agree on its sign, and span 0.17 eV (20% of ωB97M-V's).", "of_which_eV": {"zero-point": 0.08, "spin–orbit": 0.0}}, "anion's_vertical_detachment_energy": {"eV": {"ωB97M-V": 1.09, "PBE0-D3(BJ)": 1.18, "r²SCAN-D4": 1.2, "B2GP-PLYP-D3(BJ)": 1.2, "CCSD(T)": 1.16}, "agreement": "They agree on its sign, and span 0.11 eV (10% of ωB97M-V's).", "of_which_eV": {"spin–orbit": -0.01}}, "the_ion's_relaxation_from_the_neutral's_structure_in_ωB97M-V_eV": -0.25, "the_extra_electron's_orbital_in_the_relaxed_anion_in_ωB97M-V": {"percent_on": {"Ru 4d": 55, "C 2p": 33, "O 2p": 4, "beyond the free atoms' filled and partly filled shells": 5}, "rms_radius_Å": 1.9, "without_that_electron_it_is_a": "singlet"}}, "breaking": {"a_threshold_is": "The least energy that an electron has to bring, for two parts at rest in their lowest forms. An ion can appear later than that, since no barrier or rate of breaking is calculated, and attachment happens only at the molecule's resonances, which aren't calculated either. A negative threshold means that the step gives out energy. To break a bond into neutrals or an ion pair, an electron usually has to excite the molecule first, which can take several eV more than the energy given. Only the breaks that are listed were calculated, and another, such as one within a ligand or the loss of H2 or HX, may need less.", "breaks": [{"parts": [{"species": "Ru(CO)", "name": "carbonylruthenium", "spins": {"Ru(CO)": "triplet", "Ru(CO)⁺": "quartet", "Ru(CO)⁻": "doublet"}, "in_ωB97M-V_eV": {"adiabatic ionisation energy": 7.4, "adiabatic electron affinity": 0.92}}, {"species": "1,3-C4H6", "name": "1,3-butadiene", "spins": {"1,3-C4H6": "singlet", "1,3-C4H6⁺": "doublet"}, "in_ωB97M-V_eV": {"adiabatic ionisation energy": 8.76}, "notes": ["No form of 1,3-C4H6⁻ was found that holds its electron and lies less than 1 eV above 1,3-C4H6, in ωB97X-D3(BJ) and without zero-point energy."]}], "thresholds": [{"bond dissociation energy at 0 K": "Ru(C4H6)(CO) → Ru(CO) + 1,3-C4H6", "eV": {"ωB97M-V": 2.47, "PBE0-D3(BJ)": 2.58, "r²SCAN-D4": 2.68, "B2GP-PLYP-D3(BJ)": 2.83, "CCSD(T)": 2.77}, "agreement": "They agree on its sign, and span 0.36 eV (15% of ωB97M-V's).", "of_which_eV": {"zero-point": -0.1, "spin–orbit": -0.02}}, {"dissociative ionisation": "e⁻ + Ru(C4H6)(CO) → Ru(CO)⁺ + 1,3-C4H6 + 2 e⁻", "eV": {"ωB97M-V": 9.87, "PBE0-D3(BJ)": 10.17, "r²SCAN-D4": 10.48, "B2GP-PLYP-D3(BJ)": 10.52, "CCSD(T)": 10.3}, "agreement": "They agree on its sign, and span 0.65 eV (7% of ωB97M-V's).", "of_which_eV": {"zero-point": -0.1, "spin–orbit": -0.01}, "dissociation_energy_of_Ru(C4H6)(CO)⁺_into_these_in_ωB97M-V_eV": 2.96}, {"dissociative ionisation": "e⁻ + Ru(C4H6)(CO) → Ru(CO) + 1,3-C4H6⁺ + 2 e⁻", "eV": {"ωB97M-V": 11.23, "PBE0-D3(BJ)": 11.26, "r²SCAN-D4": 11.3, "B2GP-PLYP-D3(BJ)": 11.64, "CCSD(T)": 11.8}, "agreement": "They agree on its sign, and span 0.57 eV (5% of ωB97M-V's).", "of_which_eV": {"zero-point": -0.12, "spin–orbit": -0.02}, "dissociation_energy_of_Ru(C4H6)(CO)⁺_into_these_in_ωB97M-V_eV": 4.32}, {"dissociative attachment": "e⁻ + Ru(C4H6)(CO) → Ru(CO)⁻ + 1,3-C4H6", "eV": {"ωB97M-V": 1.55, "PBE0-D3(BJ)": 1.55, "r²SCAN-D4": 1.48, "B2GP-PLYP-D3(BJ)": 1.76, "CCSD(T)": 1.44}, "agreement": "They agree on its sign, and span 0.32 eV (21% of ωB97M-V's).", "of_which_eV": {"zero-point": -0.1, "spin–orbit": -0.03}, "dissociation_energy_of_Ru(C4H6)(CO)⁻_into_these_in_ωB97M-V_eV": 2.39}, {"ion pair": "e⁻ + Ru(C4H6)(CO) → Ru(CO)⁻ + 1,3-C4H6⁺ + e⁻", "eV": {"ωB97M-V": 10.31, "PBE0-D3(BJ)": 10.23, "r²SCAN-D4": 10.1, "B2GP-PLYP-D3(BJ)": 10.57, "CCSD(T)": 10.47}, "agreement": "They agree on its sign, and span 0.47 eV (5% of ωB97M-V's).", "of_which_eV": {"zero-point": -0.12, "spin–orbit": -0.03}}]}, {"parts": [{"species": "Ru(C4H6)", "name": "(butadiene)ruthenium", "spins": {"Ru(C4H6)": "singlet", "Ru(C4H6)⁺": "doublet", "Ru(C4H6)⁻": "doublet"}, "in_ωB97M-V_eV": {"adiabatic ionisation energy": 6.31, "adiabatic electron affinity": 0.24}}, {"species": "CO", "name": "carbon monoxide", "spins": {"CO": "singlet", "CO⁺": "doublet"}, "in_ωB97M-V_eV": {"adiabatic ionisation energy": 14.21}, "notes": ["No form of CO⁻ was found that holds its electron and lies less than 1 eV above CO, in ωB97X-D3(BJ) and without zero-point energy."]}], "thresholds": [{"bond dissociation energy at 0 K": "Ru(C4H6)(CO) → Ru(C4H6) + CO", "eV": {"ωB97M-V": 2.06, "PBE0-D3(BJ)": 2.44, "r²SCAN-D4": 2.66, "B2GP-PLYP-D3(BJ)": 2.45, "CCSD(T)": 2.22}, "agreement": "They agree on its sign, and span 0.60 eV (29% of ωB97M-V's).", "of_which_eV": {"zero-point": -0.11, "spin–orbit": 0.0}}, {"dissociative ionisation": "e⁻ + Ru(C4H6)(CO) → Ru(C4H6)⁺ + CO + 2 e⁻", "eV": {"ωB97M-V": 8.38, "PBE0-D3(BJ)": 8.73, "r²SCAN-D4": 8.96, "B2GP-PLYP-D3(BJ)": 8.88, "CCSD(T)": 8.69}, "agreement": "They agree on its sign, and span 0.58 eV (7% of ωB97M-V's).", "of_which_eV": {"zero-point": -0.08, "spin–orbit": -0.01}, "dissociation_energy_of_Ru(C4H6)(CO)⁺_into_these_in_ωB97M-V_eV": 1.47}, {"dissociative ionisation": "e⁻ + Ru(C4H6)(CO) → Ru(C4H6) + CO⁺ + 2 e⁻", "eV": {"ωB97M-V": 16.28, "PBE0-D3(BJ)": 16.41, "r²SCAN-D4": 16.49, "B2GP-PLYP-D3(BJ)": 16.48, "CCSD(T)": 16.22}, "agreement": "They agree on its sign, and span 0.27 eV (2% of ωB97M-V's).", "of_which_eV": {"zero-point": -0.1, "spin–orbit": 0.0}, "dissociation_energy_of_Ru(C4H6)(CO)⁺_into_these_in_ωB97M-V_eV": 9.37}, {"dissociative attachment": "e⁻ + Ru(C4H6)(CO) → Ru(C4H6)⁻ + CO", "eV": {"ωB97M-V": 1.82, "PBE0-D3(BJ)": 2.05, "r²SCAN-D4": 2.19, "B2GP-PLYP-D3(BJ)": 2.11, "CCSD(T)": 1.76}, "agreement": "They agree on its sign, and span 0.43 eV (24% of ωB97M-V's).", "of_which_eV": {"zero-point": -0.14, "spin–orbit": 0.0}, "dissociation_energy_of_Ru(C4H6)(CO)⁻_into_these_in_ωB97M-V_eV": 2.66}, {"ion pair": "e⁻ + Ru(C4H6)(CO) → Ru(C4H6)⁻ + CO⁺ + e⁻", "eV": {"ωB97M-V": 16.04, "PBE0-D3(BJ)": 16.03, "r²SCAN-D4": 16.02, "B2GP-PLYP-D3(BJ)": 16.13, "CCSD(T)": 15.76}, "agreement": "They agree on its sign, and span 0.37 eV (2% of ωB97M-V's).", "of_which_eV": {"zero-point": -0.13, "spin–orbit": 0.0}}]}], "notes": ["In ωB97M-V the lowest dissociative ionisation here is e⁻ + Ru(C4H6)(CO) → Ru(C4H6)⁺ + CO + 2 e⁻, at 8.38 eV. It's the lowest in the other methods too.", "In ωB97M-V the lowest dissociative attachment here is e⁻ + Ru(C4H6)(CO) → Ru(CO)⁻ + 1,3-C4H6, at 1.55 eV. It's the lowest in the other methods too."]}, "structures": [{"species": "Ru(C4H6)(CO)", "spin": "singlet", "spins_relaxed": ["singlet", "triplet"], "starts_relaxed": {"by the learned potential": 30, "by DFT": 3}, "in_ωB97X-D3(BJ)": {"parts": [{"part": "Ru", "count": 1, "Hirshfeld_charge_e": 0.32}, {"part": "C4H6", "count": 1, "distances_Å": {"Ru–C": [2.06, 2.06, 2.162, 2.162]}, "Hirshfeld_charge_e": -0.18}, {"part": "CO", "count": 1, "distances_Å": {"Ru–C": 1.87}, "Hirshfeld_charge_e": -0.15}], "angles_degrees": {"C–Ru–C4H6": [124]}, "zero_point_energy_eV": 2.642, "atoms_Å": "Ru 0.000 0.000 0.000; C 0.725 -1.495 -1.219; C 1.795 -0.519 -1.087; C 1.482 0.825 -1.340; C 0.112 1.138 -1.714; H 0.923 -2.485 -0.786; H 0.171 -1.558 -2.164; H 2.750 -0.768 -0.609; H 2.197 1.606 -1.055; H -0.167 2.199 -1.668; H -0.338 0.626 -2.575; C -1.818 -0.435 -0.066; O -2.892 -0.736 -0.354"}}, {"species": "Ru(C4H6)(CO)⁺", "spin": "doublet", "⟨S²⟩_in_ωB97M-V": 0.76, "spins_relaxed": ["doublet", "quartet"], "starts_relaxed": {"by the learned potential": 28, "by DFT": 4}, "in_ωB97X-D3(BJ)": {"parts": [{"part": "Ru", "count": 1, "Hirshfeld_charge_e": 0.55, "Hirshfeld_spin": 1.0}, {"part": "C4H6", "count": 1, "distances_Å": {"Ru–C": [2.095, 2.108, 2.199, 2.258]}, "Hirshfeld_charge_e": 0.34, "Hirshfeld_spin": -0.01}, {"part": "CO", "count": 1, "distances_Å": {"Ru–C": 1.97}, "Hirshfeld_charge_e": 0.11, "Hirshfeld_spin": 0.0}], "angles_degrees": {"C–Ru–C4H6": [132]}, "zero_point_energy_eV": 2.656, "atoms_Å": "Ru 0.000 0.000 0.000; C 1.272 -1.802 -0.482; C 0.883 -1.158 -1.647; C -0.501 -0.798 -1.872; C -1.488 -1.172 -0.927; H 0.636 -2.533 0.030; H 2.336 -1.841 -0.228; H 1.638 -0.681 -2.282; H -0.741 -0.129 -2.705; H -1.442 -2.134 -0.401; H -2.499 -0.777 -1.058; C -1.397 1.272 0.558; O -2.245 1.964 0.834"}}, {"species": "Ru(C4H6)(CO)⁻", "spin": "doublet", "⟨S²⟩_in_ωB97M-V": 0.76, "spins_relaxed": ["doublet", "quartet"], "starts_relaxed": {"by the learned potential": 24, "by DFT": 4}, "in_ωB97X-D3(BJ)": {"parts": [{"part": "Ru", "count": 1, "Hirshfeld_charge_e": 0.09, "Hirshfeld_spin": 0.8}, {"part": "C4H6", "count": 1, "distances_Å": {"Ru–C": [2.158, 2.16, 2.178, 2.178]}, "Hirshfeld_charge_e": -0.67, "Hirshfeld_spin": 0.09}, {"part": "CO", "count": 1, "distances_Å": {"Ru–C": 1.828}, "Hirshfeld_charge_e": -0.42, "Hirshfeld_spin": 0.11}], "angles_degrees": {"C–Ru–C4H6": [136]}, "zero_point_energy_eV": 2.559, "atoms_Å": "Ru 0.000 0.000 0.000; C 0.883 -1.419 -1.365; C 1.850 -0.384 -1.083; C 1.531 0.997 -1.186; C 0.220 1.457 -1.580; H 1.192 -2.443 -1.110; H 0.284 -1.374 -2.285; H 2.786 -0.643 -0.568; H 2.244 1.709 -0.745; H 0.043 2.538 -1.481; H -0.271 1.026 -2.463; C -1.775 -0.404 0.163; O -2.924 -0.677 0.146"}}], "notes_on_the_results": {"doubts": ["ωB97M-V is 0.57 eV from CCSD(T) for e⁻ + Ru(C4H6)(CO) → Ru(CO) + 1,3-C4H6⁺ + 2 e⁻ (and over 0.35 eV for 1 more threshold), so the main value is unsure.", "CCSD(T) is unsure, since its triples move it by 0.93 eV for e⁻ + Ru(C4H6)(CO) → Ru(CO)⁺ + 1,3-C4H6 + 2 e⁻ (and over 0.6 eV for 1 more threshold).", "In the reference determinant of CCSD(T), Ru(CO)⁻ is a mixture of spins (⟨S²⟩ is 1.14, against 0.75 for a pure doublet), which makes CCSD(T) and B2GP-PLYP-D3(BJ) less sure."]}, "run_times": ["search over shapes, conformers and spins, with the learned potential OrbMol-v2, 2 runs (3 to 13 atoms): 12 to 37 s each on 4 vCPUs (AMD EPYC).", "ωB97X-D3(BJ) relaxations of a neutral species, with its vibrations, and its single points in four functionals and with spin–orbit coupling, and its ions at that structure, its Hartree–Fock orbitals and its dipole in small fields, in PySCF, 2 runs (11 to 13 atoms): 632 to 960 s each on 8 vCPUs (AMD EPYC, Intel Xeon).", "CCSD(T) in a quadruple-zeta basis, in PySCF, 6 runs (13 atoms): 697 to 4,711 s each on 32 vCPUs (AMD EPYC).", "search over the ions' shapes, conformers and spins, with the learned potential OrbMol-v2, 4 runs (3 to 13 atoms): 22 to 75 s each on 4 vCPUs (AMD EPYC, Intel Xeon).", "ωB97X-D3(BJ) relaxations of a cation, with its vibrations, and its single points in four functionals and with spin–orbit coupling, in PySCF, 2 runs (11 to 13 atoms): 621 to 648 s each on 8 vCPUs (AMD EPYC).", "ωB97X-D3(BJ) relaxations of an anion, with its vibrations, and its single points in four functionals and with spin–orbit coupling, in PySCF, 2 runs (11 to 13 atoms): 1,044 to 1,250 s each on 8 vCPUs (AMD EPYC, Intel Xeon).", "ωB97X-D3(BJ) relaxations of a neutral species, with its vibrations, and its single points in four functionals and with spin–orbit coupling, and its ions at that structure, its Hartree–Fock orbitals and its dipole in small fields, in PySCF, 3 runs (2 to 10 atoms): 21 to 470 s each on 4 vCPUs (AMD EPYC).", "CCSD(T) in a quadruple-zeta basis, in PySCF, 5 runs (3 to 10 atoms): 122 to 345 s each on 8 vCPUs (AMD EPYC).", "ωB97X-D3(BJ) relaxations of a cation, with its vibrations, and its single points in four functionals and with spin–orbit coupling, in PySCF, 3 runs (2 to 10 atoms): 26 to 285 s each on 4 vCPUs (AMD EPYC, Intel Xeon).", "ωB97X-D3(BJ) relaxations of an anion, with its vibrations, and its single points in four functionals and with spin–orbit coupling, in PySCF (3 atoms): 444 s on 4 vCPUs (AMD EPYC).", "ωB97X-D3(BJ) relaxations of an anion, in PySCF, 2 runs (2 to 10 atoms): 14 to 63 s each on 4 vCPUs (AMD EPYC).", "CCSD(T) in a quadruple-zeta basis, in PySCF, 6 runs (11 atoms): 197 to 1,542 s each on 16 vCPUs (AMD EPYC).", "CCSD(T) in a quadruple-zeta basis, in PySCF, 2 runs (2 atoms): 7 to 11 s each on 4 vCPUs (AMD EPYC)."]}